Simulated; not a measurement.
{"formula": "MgFeV(P2O7)2", "space_group": "P1", "property": "band gap", "method": {"name": "HSE06, without phonons or spin–orbit coupling", "program": "dft", "known_error": "In our tests on 44 magnetic insulators of 3d metals, HSE06 missed the measured gap, mostly an edge of absorption, by 0.7 eV on average, and was usually too wide."}, "notes": ["Whether the gap is direct is judged in the zone of the magnetic cell, which is twice as large as the crystal's primitive cell and folds its bands.", "Excitations within a partly filled d shell can absorb light far below this gap.", "The remaining notes are on the crystal's structure and ground state.", "r²SCAN+U can choose the wrong magnetic order, or give one to a crystal that really has none."], "values": {"band_gap_eV": 2.91, "gap_type": "direct", "least_direct_gap_eV": 2.91, "sizes_of_the_largest_moments_within_atomic_spheres_μB": {"Fe": 4.05, "V": 1.51}}, "structure": {"cell": {"a": 4.885, "b": 6.869, "c": 8.221, "alpha": 90.1, "beta": 88.61, "gamma": 70.92}, "sites": [["Mg", "1a", -0.0029, -0.0074, 0.008], ["Fe", "1a", 1.0106, 0.9633, 0.62], ["V", "1a", 0.5788, 0.4294, 0.1441], ["P", "1a", 0.0273, 0.6087, 0.9163], ["P", "1a", 0.186, 0.1787, 0.3214], ["P", "1a", 0.4156, 0.2078, 0.8171], ["P", "1a", 0.5956, 0.7805, 0.4143], ["O", "1a", 0.0677, 0.1872, 0.4927], ["O", "1a", 0.1993, 0.6616, 0.0549], ["O", "1a", 0.2014, 0.0881, 0.8295], ["O", "1a", 0.2373, 0.4464, 0.794], ["O", "1a", 0.3311, 0.3364, 0.2885], ["O", "1a", 0.4051, 0.7868, 0.5632], ["O", "1a", 0.4187, 0.9542, 0.2873], ["O", "1a", 0.5719, 0.1964, 0.9801], ["O", "1a", 0.6193, 0.1539, 0.6735], ["O", "1a", 0.6688, 0.5848, 0.3136], ["O", "1a", 0.7928, 0.5265, 0.9728], ["O", "1a", 0.8701, 0.8267, 0.4516], ["O", "1a", 0.9178, 0.8097, 0.8217], ["O", "1a", 0.9593, 0.1836, 0.1924]], "relaxed_in": "r²SCAN+U (U = 2.5 eV on Fe and 1 eV on V)", "starting_structure": "a calculated one from the Materials Project"}, "ground_state": {"method": "r²SCAN+U", "program": "dft", "energy_above_hull_meV_per_atom": 26, "band_gap_eV": 1.6, "magnetic_order": "antiferromagnetic"}, "run_times": {"this_property": ["HSE06 single point with band energies (42 atoms, 18 k-points, bands at 8 k-points, spin-polarised): 2.2 min on 32 vCPUs (AMD EPYC)."]}}